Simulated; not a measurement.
{"formula": "ZrSe2", "space_group": "P6_3/mmc", "property": "orbital make-up of the electronic states", "method": {"name": "r²SCAN+rVV10, with Löwdin's projections of the states", "program": "our DFT code", "known_error": "In our tests on 61 crystals, our DFT code and VASP agreed within 0.05 eV on a centre and 1 point on a share nine times in ten, but another choice of orbitals often changes a share by 10 to 60% of itself, and typically moves a centre by 0.1 eV, or by 0.3 for an early metal's d and 0.7 for a metal's p."}, "notes": ["Our DFT code projects the states on free atoms' orbitals, made orthogonal by Löwdin's method, and our own script averages over energy, so counts and shares are approximate.", "A shell's centre is the mean energy of the middle 80% of its filled states, over all its element's atoms, and its marks are the means around their 10% and 90% points. Its count includes its share of the bonds, so a formally empty shell has one too.", "Energies are from the valence-band top, and states are counted down to −17 eV. A shell may have gaps between its marks, so its centre is a mean and needn't be a level. Weight in a distant band can pull a mark far out, and the centre too.", "The shares of the highest filled and the lowest empty state are means over any states that are degenerate with them. Those within 0.3 eV can differ, since a flatter band nearby can outweigh that state.", "The rest of the states lies in shells that aren't named, such as most elements' outer s, or in no orbital, as between the atoms. Most metals' empty p shells aren't projected on, so their neighbours' counts and shares take in part of that weight.", "These states are calculated without spin–orbit coupling, which would split Se 4p."], "caution": "The crystal's structure or ground state is in some doubt; see the notes after the results.", "structure": {"cell": {"a": 3.737, "c": 25.213}, "sites": [["Zr", "2a", 0, 0, 0], ["Zr", "2b", 0, 0, 0.25], ["Se", "4f", "1/3", "2/3", 0.0631], ["Se", "4f", "1/3", "2/3", 0.684]], "relaxed_in": "r²SCAN+rVV10", "starting_structure": "a calculated one from the Alexandria database"}, "values": {"filled_shells": {"Zr 4d": {"electrons_per_atom": 2.7, "centre_eV": null, "lower_mark_eV": null, "upper_mark_eV": -1.6}, "Se 4p": {"electrons_per_atom": 4.5, "centre_eV": -2.69, "lower_mark_eV": -4.3, "upper_mark_eV": -1.1}}, "shares_within_0.3_eV_of_the_valence_band_top_percent": {"Se 4p": 94, "Zr 4d": 4, "the rest": 2}, "shares_within_0.3_eV_of_the_conduction_band_bottom_percent": {"Zr 4d": 80, "Se 4p": 14, "the rest": 6}, "shares_of_the_highest_filled_state_percent": {"Se 4p": 98, "the rest": 2}, "shares_of_the_lowest_empty_state_percent": {"Zr 4d": 76, "Se 4p": 15, "the rest": 9}}, "ground_state": {"method": "r²SCAN+rVV10", "program": "our DFT code", "energy_above_hull_meV_per_atom": 86, "magnetic_order": "none"}, "notes_on_the_results": {"notes": ["Part of Zr 4d lies far down, among the s bands, which pull its lower mark down to −9.1 eV, and can pull its centre too, which comes out at −3.20 eV, so neither is given as a value.", "The remaining notes are on the crystal's structure and ground state.", "The crystal lies 86 meV per atom above another structure of this formula, one from the Materials Project in space group P-3m1.", "In r²SCAN+rVV10, a gap as narrow as this crystal's is often half the real one, or less."]}, "run_times": {"this_property": ["Our DFT code, r²SCAN+rVV10 single point with density of states (12 atoms, 243 k-points, 867-point k-mesh for the density of states): 29 s on 16 vCPUs (Intel Xeon)."]}}